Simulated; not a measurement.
{"formula": "Pd2Cu2Au", "space_group": "C2/m", "property": "electric field gradients and quadrupole couplings", "method": {"name": "r²SCAN", "program": "our DFT code", "known_error": "These runs use's own PAW data, which differ from the ground state's."}, "notes": ["The gradients are for atoms at rest. Vzz is the tensor's principal value of largest size. A coupling is the size of eQVzz/h, for the isotope's tabulated quadrupole moment Q (Stone, IAEA, INDC(NDS)-0833, 2021).", "Spin–orbit coupling is left out, which can move the gradients at and beside Au. In our tests it moved some heavy elements' by next to nothing, and Bi's in Bi₂Se₃ by over half."], "caution": "Some of these results are doubtful; see the notes after them.", "values": {"sites": {"Pd": {"Vzz_1e21_V_per_m2": -0.34, "asymmetry": 0.41, "isotope": "105Pd", "quadrupole_coupling_size_MHz": 5.35, "highest_NQR_line_MHz": 1.56}, "Cu": {"Vzz_1e21_V_per_m2": 0.79, "asymmetry": 0.51, "isotope": "63Cu", "quadrupole_coupling_size_MHz": 4.2, "highest_NQR_line_MHz": 2.19}, "Au": {"Vzz_1e21_V_per_m2": 7.79, "asymmetry": 0.41, "Vzz_axis": "at 49° to its shortest bond (to Cu)", "isotope": "197Au", "quadrupole_coupling_size_MHz": 103, "highest_NQR_line_MHz": 53.0}}}, "structure": {"cell": {"a": 8.318, "b": 3.917, "c": 5.819, "beta": 131.7}, "sites": [["Pd", "4i", 0.2025, 0, 0.6169], ["Cu", "4i", 0.4071, 0, 0.2122], ["Au", "2a", 0, 0, 0]], "relaxed_in": "r²SCAN", "starting_structure": "a calculated one from the Alexandria database"}, "ground_state": {"method": "r²SCAN", "program": "our DFT code", "energy_above_hull_meV_per_atom": 26, "magnetic_order": "none"}, "notes_on_the_results": {"notes": ["By Löwdin's projections in our DFT code, Au's d orbitals hold 9.74 electrons, and dxy + dx²−y² − (dxz + dyz)/2 − dz² is 0.00, with z along the axis of Vzz. These counts move charge from anions to cations, so they compare only between sites with like neighbours, and to about 0.03 electron. A positive imbalance makes Vzz more positive, but uneven p orbitals, which aren't counted, often outweigh it.", "The gradient at Pd is what is left of large parts that cancel. In our repeats of gradients over 0.3 × 10²¹ V/m² that passed our other checks, our DFT code's and VASP's sizes differed by over a quarter at 3 of 36 sites of Pd.", "The gradient at Au is less sure than the known error says. Those of linear gold(I) were 11 to 38% too small, and those of square-planar gold(III) up to 1.9 mm/s off, most of all where the measured one is near zero.", "At Pd and Cu, a coarser mesh of k-points may change the gradient by up to a quarter, or by 0.04 × 10²¹ V/m² where it is small."]}, "run_times": {"this_property": ["Our DFT code, r²SCAN single point with electric field gradients (5 atoms, 5,808 k-points): 21 s on 16 vCPUs (Intel Xeon).", "Our DFT code, r²SCAN single point with electric field gradients on a coarser k-mesh as a check (5 atoms, 2,640 k-points): 36 s on 4 vCPUs (Intel Xeon).", "Our DFT code, r²SCAN single point (5 atoms, 1,296 k-points): 33 s on 4 vCPUs (AMD EPYC).", "Together these used 10 vCPU-minutes."]}}